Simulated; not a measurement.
{"formula": "Ag3Sn2Si3P6", "space_group": "I-43m", "property": "point defect", "of": {"defect": "Ge on P's site"}, "method": {"name": "HSE06 supercell at one k-point, with the atoms held where r²SCAN left them after a search in PBEsol, and corrected for its size", "program": "VASP 6.6.1, with our DFT code for the band gap and the permittivities, and pydefect 0.10.1 for the correction", "known_error": "Only two deep acceptors' levels were checked, which were 0.06 and 0.13 eV deeper than measured."}, "notes": ["Charges from +1 to −1 were calculated, in a supercell of 56 atoms whose images lie 10.4 Å apart. There, at one mean-value k-point, away from Γ, VASP relaxed eight defect structures with PBEsol, and then, with r²SCAN, the best at each charge that the defect held. A relaxation stops, often at its first step in the second functional, once it is predicted to gain under 4 meV more in the first or 8 meV in the second, and that gain is counted. One that runs out of steps may have up to 50 meV left. The size correction (after Kumagai and Oba) uses a static permittivity of 19.6, from our DFT code's perturbation theory with r²SCAN. That functional gives this crystal a direct gap of only 0.40 eV, so the permittivity is a rough one, from a coarse k-mesh that avoids the points of high symmetry.", "Only the nearest neighbours are listed, so longer bonds may be left out.", "A shallow level's depth isn't the hybrid's own, since the model takes its mass and permittivity from the study in r²SCAN."], "caution": "Some of these results are doubtful; see the notes after them.", "structure": {"cell": {"a": 10.407}, "sites": [["Ag", "12e", 0.1966, 0, 0], ["Sn", "8c", 0.2053, 0.2053, 0.2053], ["Si", "12d", 0.25, 0.5, 0], ["P", "24g", 0.1257, 0.1257, 0.6266]], "relaxed_in": "r²SCAN", "starting_structure": "a measured one from the Crystallography Open Database"}, "values": {"host_band_gap_eV": 0.51, "stable_charges": [0, -1], "transition_levels": [{"charges": "0/-1", "above_valence_band_eV": 0.02, "below_conduction_band_eV": 0.49, "kind": "shallow acceptor"}]}, "ground_state": {"method": "r²SCAN", "program": "our DFT code", "energy_above_hull_meV_per_atom": 0, "magnetic_order": "none"}, "notes_on_the_results": {"notes": ["VASP then ran HSE06 on two of the defect's structures and on the perfect cell, with the atoms held. Those are the states that were stable in r²SCAN or might become so, and the hybrid hasn't tested any other charge. The valence-band top is the perfect cell's highest level, moved by r²SCAN's step from its k-point to the true top, and the gap of 0.5 eV is HSE06's by our DFT code. These values leave out spin–orbit coupling, which hardly changes the ground state's gap.", "As the Fermi level rises through the gap, the defect's charge goes from 0 to −1. (0/−1) is shallow: no deeper state of its hole was found, and a hydrogen-like model with a calculated band mass of 0.67 free-electron masses binds it by roughly 0.024 eV. No positive state was found to be stable in the gap.", "Counting from the valence-band top, the study from r²SCAN's energies, in the same gap, has (0/−1) shallow, about 0.024 eV from the valence-band top by a hydrogen-like model.", "At a charge of −1, it has 2 Si at 2.38 Å, 1 Ag at 2.61 Å and 1 Sn at 2.65 Å, where P had 2 Si at 2.26 Å, 1 Ag at 2.61 Å and 1 Sn at 2.62 Å.", "In HSE06 some of the charge is in a band at a charge of 0, so that state is left out.", "These further numbers aren't settled. A state at a charge of 0 isn't counted, since some of the charge is in a band. If it is counted, then by HSE06's own states, at 0 and −1, (0/−1) lies 0.25 eV above the valence-band top. The energy of so spread a hole depends on the cell. At its one k-point, the perfect crystal's highest filled level lies 0.03 eV below the valence-band top, and the hole gains up to 0.12 eV by exchange with itself.", "The remaining notes are on the crystal's structure and ground state.", "In r²SCAN, a gap as narrow as this crystal's is often half the real one, or less."]}, "run_times": {"this_property": ["Our DFT code, r²SCAN single point (28 atoms, 3×3×3 k-mesh): 10 s on 4 vCPUs (Intel Xeon 6975P-C).", "Our DFT code, HSE06 single point with band energies (28 atoms, 3×3×3 k-mesh, bands at 2 k-points): 2.4 min on 16 vCPUs (AMD EPYC).", "Our DFT code, r²SCAN single point with band energies (28 atoms, 32 k-points, bands at 4 k-points): 20 s on 4 vCPUs (AMD EPYC 9R45).", "Our DFT code, r²SCAN DFPT permittivity and Born charges with their ground state (28 atoms, 3×3×3 k-mesh): 5.4 min on 16 vCPUs (AMD EPYC).", "Our DFT code, r²SCAN DFPT Γ-point phonons with their ground state (28 atoms, 3×3×3 k-mesh): 3.0 min on one H100 GPU.", "pydefect, finite-size charge corrections, 8 runs: 2 to 3 s each on 4 vCPUs, summing to 21 s.", "Its runs, timed or not, include those on the perfect crystal, and the semilocal search for the defect's structures."]}}